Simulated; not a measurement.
{"formula": "Ta4AlSiC2", "space_group": "P-6m2", "property": "relaxed structure and formation energy", "method": {"name": "r²SCAN", "program": "dft", "known_error": "On alloys and other crystals with few anions or none in our tests, it missed measured formation enthalpies by 0.05 eV per atom and volumes by 1.5% on average. Its competing phases and elements may have used any of our builds. Put on one zero, their energies agreed within 0.13 meV per atom in nine of ten, but about one magnetic run in fifty ended in another state."}, "notes": ["A learned potential took the relaxation's first steps, and DFT finished it. No distortion of lower symmetry was looked for, except any that an order of spins or orbitals brings, so the crystal may be unstable against one.", "The values with spin–orbit coupling rest on a further run, with no atom moved. All the others leave it out.", "The hull is built from a list of measured and predicted phases of these elements, in the same method. Most of those were relaxed by a learned potential and then loosely by DFT, which in a few left the potential's cell as it was.", "In our tests the cohesive energies of 22 transition metals missed by 0.4 eV per atom on average, and a compound carries its elements' errors in proportion.", "The states at the Fermi level are averaged over about 0.1 eV.", "A label such as Ta1 counts that element's sites, in the structure's order.", "Our list of phases has no other structure of this formula, so none was compared."], "values": {"formation_energy_eV_per_atom": -0.569, "energy_above_hull_meV_per_atom": 65, "cohesive_energy_eV_per_atom": 7.48, "band_gap_eV": 0.0, "states_at_fermi_level_per_eV_per_atom": 0.28, "unenhanced_sommerfeld_coefficient_mJ_per_K2_per_mol_of_atoms": 0.66, "density_g_per_cm3": 11.92, "volume_Å3_per_atom": 13.98, "magnetic_order": "none", "formation_energy_with_spin_orbit_eV_per_atom": -0.57, "band_gap_with_spin_orbit_eV": 0.0, "states_at_fermi_level_with_spin_orbit_per_eV_per_atom": 0.29, "dimensions_of_bonding": 3, "is_polar": false, "nearest_neighbours_Å": {"Ta–C": 2.18, "Ta–Si": 2.64, "Ta–Al": 2.84}, "neighbours": {"Ta1": "3 C at 2.19 Å, 3 Si at 2.64 Å and 9 Ta (3 at 3.05 and 6 at 3.14 Å)", "Ta2": "3 C at 2.18 Å, 3 Al at 2.84 Å and 9 Ta (3 at 3.05 and 6 at 3.14 Å)", "Al": "6 Ta at 2.84 Å and 6 Al at 3.14 Å [anticuboctahedron]", "Si": "6 Ta at 2.64 Å [distorted trigonal prism]", "C": "6 Ta (3 at 2.18 and 3 at 2.19 Å) [CTa₆ octahedron]"}, "shortest_distances_of_other_pairs_Å": {"Si–Si": 3.14}, "lowest_mixture_of_other_formulas": [{"formula": "Ta3AlC2", "space_group": "P6_3/mmc", "share_of_atoms": 0.75, "formation_energy_eV_per_atom": -0.653, "structure_is_from": "the Materials Project"}, {"formula": "Ta5Si3", "space_group": "I4/mcm", "share_of_atoms": 0.143, "formation_energy_eV_per_atom": -0.669, "structure_is_from": "the Materials Project"}, {"formula": "TaSi2", "space_group": "P6_422", "share_of_atoms": 0.107, "formation_energy_eV_per_atom": -0.46, "structure_is_from": "the Materials Project"}], "energy_above_that_mixture_meV_per_atom": 65}, "structure": {"cell": {"a": 3.137, "c": 13.121}, "sites": [["Ta", "2g", 0, 0, 0.3539], ["Ta", "2h", "1/3", "2/3", 0.1668], ["Al", "1a", 0, 0, 0], ["Si", "1d", "1/3", "2/3", 0.5], ["C", "2i", "2/3", "1/3", 0.2595]], "relaxed_in": "r²SCAN", "before_relaxation": {"source": "a calculated one from the Open Quantum Materials Database", "space_group": "P-6m2", "cell": {"a": 3.149, "c": 13.2}, "sites": [["Ta", "2g", 0, 0, 0.3531], ["Ta", "2h", "1/3", "2/3", 0.1666], ["Al", "1a", 0, 0, 0], ["Si", "1d", "1/3", "2/3", 0.5], ["C", "2i", "2/3", "1/3", 0.2591]]}}, "notes_on_the_results": {"notes": ["Through its 3 C, each Ta shares edges with 3 Ta, and corners with 9 Ta (Ta–C–Ta 91 to 180°). That count leaves out Al and Si.", "The formation energy is relative to bcc Ta, fcc Al, diamond Si and graphite.", "No lower state came from starting with parallel spins."]}, "run_times": {"relaxation_and_ground_state": ["The learned potential PET-MAD, first guess at the structure, which DFT may not use (8 atoms): 11 s on 4 vCPUs (AMD EPYC).", "r²SCAN single point, 5 runs (8 atoms): from 7 s (363 k-points, spin-polarised, light settings) to 15 s (1,024 k-points) on 4 vCPUs (AMD EPYC), summing to 56 s.", "r²SCAN relaxation (8 atoms, 432 k-points, 6 steps): 12 s on 4 vCPUs (AMD EPYC).", "r²SCAN relaxation (8 atoms, 1,024 k-points, 4 steps): 10 s on 16 vCPUs (AMD EPYC).", "r²SCAN single point with band energies (8 atoms, 441 k-points, bands at 164 k-points): 19 s on 4 vCPUs (AMD EPYC).", "r²SCAN single point with density of states (8 atoms, 243 k-points, 1,944-point k-mesh for the density of states): 15 s on 4 vCPUs (AMD EPYC).", "r²SCAN+SOC single point with density of states (8 atoms, 243 k-points, 1,944-point k-mesh for the density of states): 16 s on 16 vCPUs (AMD EPYC).", "Together these used 14 vCPU-minutes."]}}